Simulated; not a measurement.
{"material": "amorphous Si₅₈Al₃₃Sr₉ oxide", "nominal_atomic_percent": {"Al": 12.02, "O": 63.57, "Si": 21.13, "Sr": 3.28}, "how_its_cells_were_made": "The learned potential PET-MAD-S 1.6 cooled 6 melts of about 99 atoms (starting temperature 3900 to 4400 K) at 86 to 97 K/ps, with its pressure corrected to DFT's, to 45% of their starting temperature, and then to 300 K in a few ps. VASP, in r²SCAN+rVV10 without spin, then relaxed each glass's atoms and volume at 0 K. Springs kept the hot anions from pairing. So fast a quench leaves more disorder than a real glass has, and the composition may really crystallise or unmix.", "cells": 6, "density": {"method": "The volume that VASP's r²SCAN+rVV10 gave after the learned potential's quench.", "known_error": "It was 4% from the measured density (root mean square) in 45 oxide glasses and dense films.", "g_per_cm3": 2.73}, "thermal_conductivity": {"method": "Calculated by the harmonic theory of Allen and Feldman, in r²SCAN+rVV10 without spin, by our plane-wave PAW DFT code. That relaxed each cell's atoms again at its volume, to 0.003 eV/Å, and found its force constants by perturbation theory, at 500 eV and Γ. They were interpolated to 4×4×4 wavevectors, with the long-ranged forces of the Born charges. A mode's diffusivity sums its couplings to the others by the heat flux, and we gave that sum's delta function a Gaussian's standard deviation of 1.4 to 1.5 meV, which is four spacings of the lower half of the modes. The modes have Bose–Einstein statistics, and the structure is frozen at every temperature. Anharmonicity, the long free paths of sound waves, any electrons' heat and a film's interfaces are left out.", "known_error": "It usually reads low, and it failed its check on films. For about 55 bulk oxide glasses at room temperature, it gave a median 0.8 of the measured value, and 0.65 to 1.1 for eight in ten. About a quarter of those were measured as diffusivities, which we multiplied by our own heat capacities. For 19 oxide and nitride films the median was 0.8 too, but that range was 0.5 to 1.6, and it predicted the changes between one laboratory's films no better than assuming none. In–Zn and In–Ga–Zn oxides read 0.45 to 0.75, and no oxide of Hf or Zr could be checked. Other temperatures are nearly unchecked, and the cold values can be much lower still, as Si₃N₄'s was at 100 K.", "numerical_tests": "In tests on three to fourteen oxide cells each, other k-points, a higher cutoff or HSE06 moved the value at 300 K by under 2%. Twice the atoms moved Al₂O₃'s by 2%, and SiO₂'s by −1 ± 8%. VASP's force constants, with our own sum, agreed within 3% in two cells.", "at_300_k_w_per_m_k": 0.922, "its_standard_error_over_the_cells": 0.02, "by_cell_at_300_k_w_per_m_k": {"1": 0.969, "2": 0.896, "3": 0.836, "4": 0.892, "5": 0.948, "6": 0.993}, "thermal_diffusivity_at_300_k_mm2_per_s": 0.483, "by_temperature_w_per_m_k": {"100 K": 0.44, "150 K": 0.626, "200 K": 0.757, "250 K": 0.852, "300 K": 0.922, "400 K": 1.02, "500 K": 1.08, "600 K": 1.11}}, "minimum_thermal_conductivity": {"method": "Cahill and Pohl's formula, for comparison, with the speeds of sound from Voigt's averages of VASP's r²SCAN+rVV10 elastic constants. For those a learned potential proposed how the ions follow a strain.", "known_error": "For about 75 oxides and nitrides, the value at 300 K was a median 1.0 times the measured one, and 0.7 to 1.6 for eight in ten. Such cells' Young's moduli average about a fifth under the measured ones, so the speeds are probably a tenth low.", "longitudinal_and_transverse_speeds_km_per_s": [6.0, 3.56], "at_300_k_w_per_m_k": 1.1, "at_high_temperature_w_per_m_k": 1.3}, "thermodynamics": {"method": "Our harmonic sums over the same r²SCAN+rVV10 modes of our DFT code, at constant volume.", "known_error": "They weren't checked against measurements. They leave out anharmonicity, expansion, the glass transition and the configurational entropy.", "heat_capacity_j_per_g_k": {"100 K": 0.253, "150 K": 0.396, "200 K": 0.517, "250 K": 0.617, "300 K": 0.7, "400 K": 0.823, "500 K": 0.905, "600 K": 0.96}, "vibrational_entropy_at_300_k_j_per_k_and_mole_of_atoms": 14.9, "zero_point_energy_mev_per_atom": 97.0}, "vibrations": {"method": "Our sums over the same harmonic r²SCAN+rVV10 modes and Allen–Feldman diffusivities of our DFT code, with the cells pooled. A participation ratio is 1 where all atoms share a mode's energy equally.", "known_error": "They weren't checked against measurements. In four cells of various glasses, VASP's wavenumbers agreed within about 5 cm⁻¹ (root mean square). So small a cell describes the lowest band poorly, and overstates a localised mode's participation ratio.", "columns": ["per cent of the modes", "their mean diffusivity in mm²/s", "per cent of the conductivity at 300 K", "their mean participation ratio at Γ", "per cent of the infrared intensity at Γ, by the Born charges of every cell"], "by_wavenumber_per_cm": {"0 to 100": [6.1, 0.765, 15.3, 0.24, 0.4], "100 to 200": [12.9, 0.666, 27.3, 0.44, 1.2], "200 to 300": [12.7, 0.57, 21.5, 0.48, 2.2], "300 to 400": [13.0, 0.446, 15.4, 0.47, 5.2], "400 to 500": [11.5, 0.344, 9.2, 0.46, 9.8], "500 to 600": [6.8, 0.297, 3.9, 0.36, 6.3], "600 to 700": [6.8, 0.289, 3.1, 0.33, 6.7], "700 to 800": [7.2, 0.216, 2.0, 0.28, 7.7], "800 to 900": [4.7, 0.115, 0.5, 0.14, 9.9], "900 to 1000": [5.3, 0.146, 0.6, 0.12, 18.2], "1000 to 1100": [7.3, 0.186, 0.7, 0.18, 19.5], "1100 to 1200": [5.1, 0.254, 0.5, 0.13, 11.2], "1200 to 1300": [0.8, 0.182, 0.0, 0.05, 1.7]}}, "dielectric_response": {"method": "Perturbation theory in r²SCAN+rVV10 by our DFT code, on a shifted 2×2×2 mesh, with the ions' part from the harmonic modes at Γ. One soft mode can dominate that part in a cell, so these are medians over every cell.", "known_error": "These weren't themselves checked against measurements. In 356 oxide cells both constants were a median 2% above those of a method in VASP, whose static constant erred by about 25% against measured oxides. That one was 1.6 to 1.8 times too high for five of nine films with much La or Zr, and only 0.4 to 0.6 of the four highest measured constants, those of Nb₂O₅, SrTa₂O₆, LaLuO₃ and a bismuth borate.", "electronic_dielectric_constant": 2.41, "static_dielectric_constant": 5.9, "mean_born_charges_e": {"Al": 2.69, "O": -1.68, "Si": 3.14, "Sr": 2.46}}, "run_times": ["r²SCAN+rVV10 relaxation, perturbation theory with a field and Allen–Feldman sums in our DFT code, 6 runs (99 to 101 atoms): 366 to 501 s each on 16 vCPUs (AMD EPYC)."]}